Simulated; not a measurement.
{"formula": "Sr3Al2N4", "space_group": "C2/c", "property": "band gap under pressure", "method": {"name": "r²SCAN, from cells of slightly less and more volume with the shape and atoms relaxed, at 0 K", "program": "dft", "known_error": "In our tests of r²SCAN on nine mostly stiff crystals without moments, the gap's dE/d ln V was on average 1.0 eV from the measured one and its dE/dP 7 meV per GPa, though a soft crystal's error per GPa can be many times that."}, "notes": ["The remaining notes are on the crystal's structure and ground state.", "The gap in r²SCAN is typically 20 to 30% too narrow, by our tests."], "caution": "Some of these results are doubtful; see the notes after them.", "values": {"gap_slope_with_pressure_meV_per_GPa": 0.9, "gap_slope_with_log_volume_eV": -0.09, "least_direct_gap_slope_with_log_volume_eV": -0.26, "hydrostatic_bulk_modulus_GPa": 101}, "structure": {"cell": {"a": 11.154, "b": 8.613, "c": 5.718, "beta": 93.56}, "sites": [["Sr", "4e", 0, 0.1022, 0.25], ["Sr", "8f", 0.1207, 0.3614, 0.5597], ["Al", "8f", 0.2082, 0.1183, 0.9239], ["N", "8f", 0.1281, 0.3102, 0.0178], ["N", "8f", 0.1726, 0.0631, 0.6033]], "relaxed_in": "r²SCAN", "starting_structure": "a calculated one from the Alexandria database"}, "ground_state": {"method": "r²SCAN", "program": "dft", "energy_above_hull_meV_per_atom": 49, "band_gap_eV": 2.48, "magnetic_order": "none"}, "notes_on_the_results": {"notes": ["With 2% less and more volume (steps of 0.02 in ln V), and the shape and atoms relaxed, the pressure changes by +2.12 and −1.92 GPa, which is a bulk modulus of 101 GPa. Each 1% of volume changes a by 0.32%, b by 0.31% and c by 0.36%, and the angles too.", "The r²SCAN gap changes by +1 meV when squeezed and by −3 meV when stretched, so dE/d ln V is −0.09 eV and dE/dP is 0.9 meV per GPa. The two sides differ, so that slope is rough.", "The least direct gap changes by +3 meV when squeezed and by −7 meV when stretched, so its dE/d ln V is −0.26 eV and its dE/dP is 2.6 meV per GPa. The two sides differ, so that slope is rough.", "A slope of under 1 eV in the volume is within the method's error, so even its sign is unsure.", "The remaining notes are on the crystal's structure and ground state.", "The crystal lies 49 meV per atom above another structure of this formula, one from the Materials Project in space group Pnna."]}, "run_times": {"this_property": ["r²SCAN relaxation in a fixed cell, 7 runs (18 atoms, 147 k-points): from 7 s (3 steps) to 30 s (5 steps) on 16 vCPUs, summing to 1.9 min.", "r²SCAN single point with band energies, 3 runs (18 atoms): from 20 s (32 k-points, bands at 27 k-points) to 21 s (30 k-points, bands at 28 k-points) on 4 vCPUs (Intel Xeon), summing to 62 s.", "Together these used 35 vCPU-minutes."]}}